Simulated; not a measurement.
{"material": "amorphous Si₀.₇Ti₀.₃O₁.₂₂N₀.₅₂ on GaN", "family": "amorphous insulators on GaN and silicon carbide", "design": {"channel": "GaN", "host": "Si", "guest": "Ti", "share": 0.3, "nitrogen": 0.3}, "what": "one periodic stack of amorphous Si₀.₇Ti₀.₃O₁.₂₂N₀.₅₂ and GaN(0001), with two interfaces", "formula": "Ga120Ti14H18N146O62Si32", "method": "Quenched from the melt with the learned potential PET-MAD, and partly relaxed in r²SCAN with the channel's inner planes held. The barriers use this stack's line-up, HSE06 edges for the channel, and dielectric-dependent PBE0 edges for the vibrating glass. The channel is two mirrored halves, whose backs are capped with hydrogen and face each other across a gap.", "check_against_measurements": {"summary": "Barriers for holes were compared with 18 photoemission values from three groups, mostly of simple oxides on GaN. A change of insulator within one group's values was 0.63 eV off, against 1.03 eV for predicting no change, but among the metal oxides alone it was hardly better than predicting no change. Barriers for electrons failed the same check (1.6 eV off, no better than no change), and oxynitrides, the interface's own dipole and the other properties are unchecked.", "properties": {"barrier for holes": {"bar": "missed, with an error in a change of 0.63 eV, where 0.5 was allowed and predicting no change gives 1.03", "least_change_taken_as_resolved": "0.65 eV"}}, "failed": {"barrier for electrons": "an error in a change of 1.63 eV, against a bar of 0.50 and 1.60 for predicting no change"}}, "known_limit": "Against 12 measured cases on GaN and SiC, ten of this method's conduction edges were within about 0.8 eV, as often high as low. MgO's was about 3 eV too low, and that of an oxide of Al and Ti 1.5 eV too high. So a change in the barrier for electrons between insulators was no better than predicting none.", "caveats": ["By our own rule, a cell is partly crystallised if its cations' strongest Bragg peak is over half a perfect crystal's. Glassy ones have 0.15 to 0.4 of it, and some lie between.", "The hybrid's gaps of these glasses can miss those of real films by about 2 eV either way. Silica's is 9.9 eV against a measured 8.9 (Afanas'ev and Stesmans, 2000), and MgO's barriers on GaN are 2.3 eV for holes and 0.1 for electrons, against a measured 1.2 and 2.8 (Supardan and colleagues, 2019)."], "against_photoemission": "This very pair wasn't compared. In the check's SiO₂ on GaN, the barrier for holes is within 0.1 eV of the median of 2 series of measurements (whose values span 1.2 eV). Nitrogen moves the valence edge, and this design may miss by another amount.", "quench_ps": 13.8, "partly_crystallised": false, "strongest_bragg_peak_of_the_cations": 0.18, "barriers_ev": {"electrons": 1.08, "holes": 0.8}, "r2scan_gap_at_one_k_point_ev": 0.647, "largest_force_left_ev_angstrom": 0.122, "structure_from_learned_potential": {"lattice_angstrom": [[9.567, 5.524, 0.0], [-9.567, 5.524, 0.0], [0.0, 0.0, 48.927]], "sites_fractional": [["Ga", 0.0029, 0.5012, 0.5749], ["Ga", 0.1653, 0.8357, 0.5738], ["Ga", 0.9875, 0.9901, 0.5743], ["Ga", 0.1622, 0.3246, 0.5728], ["Ga", 0.3326, 0.6622, 0.5702], ["Ga", 0.3386, 0.1663, 0.5743], ["Ga", 0.4969, 0.499, 0.5719], ["Ga", 0.6638, 0.8309, 0.571], ["Ga", 0.4946, 0.9947, 0.5745], ["Ga", 0.6635, 0.3313, 0.5724], ["Ga", 0.8284, 0.6609, 0.572], ["Ga", 0.8302, 0.1695, 0.5706], ["N", 0.1665, 0.6681, 0.5608], ["N", 0.3325, 0.9973, 0.5598], ["N", 0.1625, 0.1567, 0.5621], ["N", 0.3263, 0.4922, 0.5594], ["N", 0.4984, 0.8314, 0.5596], ["N", 0.4985, 0.3344, 0.5597], ["N", 0.6635, 0.6649, 0.5586], ["N", 0.8283, 0.0003, 0.5596], ["N", 0.6579, 0.1624, 0.5604], ["N", 0.835, 0.4963, 0.5607], ["N", 0.9963, 0.8294, 0.5604], ["N", 0.0025, 0.3358, 0.5592], ["Ga", 0.1657, 0.6669, 0.5205], ["Ga", 0.3335, 0.9996, 0.5205], ["Ga", 0.1663, 0.1649, 0.5211], ["Ga", 0.3322, 0.4984, 0.5197], ["Ga", 0.5003, 0.8341, 0.5198], ["Ga", 0.4994, 0.3331, 0.5201], ["Ga", 0.6663, 0.6663, 0.5195], ["Ga", 0.8333, 0.0002, 0.5198], ["Ga", 0.6646, 0.1657, 0.5203], ["Ga", 0.8342, 0.4994, 0.5205], ["Ga", 0.0001, 0.8332, 0.5205], ["Ga", 0.0012, 0.3348, 0.52], ["N", 0.0, 0.5, 0.5073], ["N", 0.1667, 0.8333, 0.5073], ["N", 0.0, 0.0, 0.5073], ["N", 0.1667, 0.3333, 0.5073], ["N", 0.3333, 0.6667, 0.5073], ["N", 0.3333, 0.1667, 0.5073], ["N", 0.5, 0.5, 0.5073], ["N", 0.6667, 0.8333, 0.5073], ["N", 0.5, 0.0, 0.5073], ["N", 0.6667, 0.3333, 0.5073], ["N", 0.8333, 0.6667, 0.5073], ["N", 0.8333, 0.1667, 0.5073], ["Ga", 0.0, 0.5, 0.4673], ["Ga", 0.1667, 0.8333, 0.4673], ["Ga", 0.0, 0.0, 0.4673], ["Ga", 0.1667, 0.3333, 0.4673], ["Ga", 0.3333, 0.6667, 0.4673], ["Ga", 0.3333, 0.1667, 0.4673], ["Ga", 0.5, 0.5, 0.4673], ["Ga", 0.6667, 0.8333, 0.4673], ["Ga", 0.5, 0.0, 0.4673], ["Ga", 0.6667, 0.3333, 0.4673], ["Ga", 0.8333, 0.6667, 0.4673], ["Ga", 0.8333, 0.1667, 0.4673], ["N", 0.1667, 0.6667, 0.4542], ["N", 0.3333, 1.0, 0.4542], ["N", 0.1667, 0.1667, 0.4542], ["N", 0.3333, 0.5, 0.4542], ["N", 0.5, 0.8333, 0.4542], ["N", 0.5, 0.3333, 0.4542], ["N", 0.6667, 0.6667, 0.4542], ["N", 0.8333, 1.0, 0.4542], ["N", 0.6667, 0.1667, 0.4542], ["N", 0.8333, 0.5, 0.4542], ["N", 0.0, 0.8333, 0.4542], ["N", 1.0, 0.3333, 0.4542], ["Ga", 0.1667, 0.6667, 0.4142], ["Ga", 0.3333, 1.0, 0.4142], ["Ga", 0.1667, 0.1667, 0.4142], ["Ga", 0.3333, 0.5, 0.4142], ["Ga", 0.5, 0.8333, 0.4142], ["Ga", 0.5, 0.3333, 0.4142], ["Ga", 0.6667, 0.6667, 0.4142], ["Ga", 0.8333, 1.0, 0.4142], ["Ga", 0.6667, 0.1667, 0.4142], ["Ga", 0.8333, 0.5, 0.4142], ["Ga", 0.0, 0.8333, 0.4142], ["Ga", 1.0, 0.3333, 0.4142], ["N", 0.0, 0.5, 0.4011], ["N", 0.1667, 0.8333, 0.4011], ["N", 0.0, 0.0, 0.4011], ["N", 0.1667, 0.3333, 0.4011], ["N", 0.3333, 0.6667, 0.4011], ["N", 0.3333, 0.1667, 0.4011], ["N", 0.5, 0.5, 0.4011], ["N", 0.6667, 0.8333, 0.4011], ["N", 0.5, 0.0, 0.4011], ["N", 0.6667, 0.3333, 0.4011], ["N", 0.8333, 0.6667, 0.4011], ["N", 0.8333, 0.1667, 0.4011], ["Ga", 0.0, 0.5, 0.3611], ["Ga", 0.1667, 0.8333, 0.3611], ["Ga", 0.0, 0.0, 0.3611], ["Ga", 0.1667, 0.3333, 0.3611], ["Ga", 0.3333, 0.6667, 0.3611], ["Ga", 0.3333, 0.1667, 0.3611], ["Ga", 0.5, 0.5, 0.3611], ["Ga", 0.6667, 0.8333, 0.3611], ["Ga", 0.5, 0.0, 0.3611], ["Ga", 0.6667, 0.3333, 0.3611], ["Ga", 0.8333, 0.6667, 0.3611], ["Ga", 0.8333, 0.1667, 0.3611], ["N", 0.1667, 0.6667, 0.348], ["N", 0.3333, 1.0, 0.348], ["N", 0.1667, 0.1667, 0.348], ["N", 0.3333, 0.5, 0.348], ["N", 0.5, 0.8333, 0.348], ["N", 0.5, 0.3333, 0.348], ["N", 0.6667, 0.6667, 0.348], ["N", 0.8333, 1.0, 0.348], ["N", 0.6667, 0.1667, 0.348], ["N", 0.8333, 0.5, 0.348], ["N", 0.0, 0.8333, 0.348], ["N", 1.0, 0.3333, 0.348], ["H", 0.3333, 1.0, 0.3272], ["H", 0.1667, 0.1667, 0.3272], ["H", 0.3333, 0.5, 0.3272], ["H", 0.5, 0.8333, 0.3272], ["H", 0.6667, 0.6667, 0.3272], ["H", 0.6667, 0.1667, 0.3272], ["H", 0.8333, 0.5, 0.3272], ["H", 0.0, 0.8333, 0.3272], ["H", 1.0, 0.3333, 0.3272], ["Ga", 0.0017, 0.5049, 0.0011], ["Ga", 0.1739, 0.8354, 0.0007], ["Ga", 0.0006, 0.9982, 0.9984], ["Ga", 0.1688, 0.3323, 0.0011], ["Ga", 0.3308, 0.6592, 0.999], ["Ga", 0.3428, 0.1754, 0.9956], ["Ga", 0.5027, 0.5023, 0.0009], ["Ga", 0.6676, 0.838, 0.9995], ["Ga", 0.5034, 0.002, 0.9978], ["Ga", 0.6711, 0.3385, 0.0025], ["Ga", 0.8372, 0.6691, 0.0028], ["Ga", 0.8373, 0.1792, 0.9958], ["N", 0.1706, 0.668, 0.0136], ["N", 0.3394, 0.0072, 0.0117], ["N", 0.1698, 0.1628, 0.0113], ["N", 0.3367, 0.4993, 0.0139], ["N", 0.4973, 0.8325, 0.0121], ["N", 0.5012, 0.3357, 0.0137], ["N", 0.6702, 0.6723, 0.0131], ["N", 0.8367, 0.0084, 0.0108], ["N", 0.6684, 0.1679, 0.0124], ["N", 0.8377, 0.5055, 0.0154], ["N", 0.005, 0.8348, 0.013], ["N", 0.0019, 0.3357, 0.0128], ["Ga", 0.1675, 0.6667, 0.0531], ["Ga", 0.3354, 0.0024, 0.052], ["Ga", 0.1679, 0.1655, 0.052], ["Ga", 0.3339, 0.5003, 0.0533], ["Ga", 0.499, 0.8333, 0.0523], ["Ga", 0.499, 0.3328, 0.0531], ["Ga", 0.6666, 0.6675, 0.0532], ["Ga", 0.8342, 0.0022, 0.0517], ["Ga", 0.6671, 0.1659, 0.0524], ["Ga", 0.8342, 0.5006, 0.0543], ["Ga", 0.0014, 0.8341, 0.0532], ["Ga", 0.9993, 0.3327, 0.0526], ["N", 0.0, 0.5, 0.0662], ["N", 0.1667, 0.8333, 0.0662], ["N", 0.0, 0.0, 0.0662], ["N", 0.1667, 0.3333, 0.0662], ["N", 0.3333, 0.6667, 0.0662], ["N", 0.3333, 0.1667, 0.0662], ["N", 0.5, 0.5, 0.0662], ["N", 0.6667, 0.8333, 0.0662], ["N", 0.5, 0.0, 0.0662], ["N", 0.6667, 0.3333, 0.0662], ["N", 0.8333, 0.6667, 0.0662], ["N", 0.8333, 0.1667, 0.0662], ["Ga", 0.0, 0.5, 0.1062], ["Ga", 0.1667, 0.8333, 0.1062], ["Ga", 0.0, 0.0, 0.1062], ["Ga", 0.1667, 0.3333, 0.1062], ["Ga", 0.3333, 0.6667, 0.1062], ["Ga", 0.3333, 0.1667, 0.1062], ["Ga", 0.5, 0.5, 0.1062], ["Ga", 0.6667, 0.8333, 0.1062], ["Ga", 0.5, 0.0, 0.1062], ["Ga", 0.6667, 0.3333, 0.1062], ["Ga", 0.8333, 0.6667, 0.1062], ["Ga", 0.8333, 0.1667, 0.1062], ["N", 0.1667, 0.6667, 0.1192], ["N", 0.3333, 1.0, 0.1192], ["N", 0.1667, 0.1667, 0.1192], ["N", 0.3333, 0.5, 0.1192], ["N", 0.5, 0.8333, 0.1192], ["N", 0.5, 0.3333, 0.1192], ["N", 0.6667, 0.6667, 0.1192], ["N", 0.8333, 1.0, 0.1192], ["N", 0.6667, 0.1667, 0.1192], ["N", 0.8333, 0.5, 0.1192], ["N", 0.0, 0.8333, 0.1192], ["N", 1.0, 0.3333, 0.1192], ["Ga", 0.1667, 0.6667, 0.1592], ["Ga", 0.3333, 1.0, 0.1592], ["Ga", 0.1667, 0.1667, 0.1592], ["Ga", 0.3333, 0.5, 0.1592], ["Ga", 0.5, 0.8333, 0.1592], ["Ga", 0.5, 0.3333, 0.1592], ["Ga", 0.6667, 0.6667, 0.1592], ["Ga", 0.8333, 1.0, 0.1592], ["Ga", 0.6667, 0.1667, 0.1592], ["Ga", 0.8333, 0.5, 0.1592], ["Ga", 0.0, 0.8333, 0.1592], ["Ga", 1.0, 0.3333, 0.1592], ["N", 0.0, 0.5, 0.1723], ["N", 0.1667, 0.8333, 0.1723], ["N", 0.0, 0.0, 0.1723], ["N", 0.1667, 0.3333, 0.1723], ["N", 0.3333, 0.6667, 0.1723], ["N", 0.3333, 0.1667, 0.1723], ["N", 0.5, 0.5, 0.1723], ["N", 0.6667, 0.8333, 0.1723], ["N", 0.5, 0.0, 0.1723], ["N", 0.6667, 0.3333, 0.1723], ["N", 0.8333, 0.6667, 0.1723], ["N", 0.8333, 0.1667, 0.1723], ["Ga", 0.0, 0.5, 0.2123], ["Ga", 0.1667, 0.8333, 0.2123], ["Ga", 0.0, 0.0, 0.2123], ["Ga", 0.1667, 0.3333, 0.2123], ["Ga", 0.3333, 0.6667, 0.2123], ["Ga", 0.3333, 0.1667, 0.2123], ["Ga", 0.5, 0.5, 0.2123], ["Ga", 0.6667, 0.8333, 0.2123], ["Ga", 0.5, 0.0, 0.2123], ["Ga", 0.6667, 0.3333, 0.2123], ["Ga", 0.8333, 0.6667, 0.2123], ["Ga", 0.8333, 0.1667, 0.2123], ["N", 0.1667, 0.6667, 0.2254], ["N", 0.3333, 1.0, 0.2254], ["N", 0.1667, 0.1667, 0.2254], ["N", 0.3333, 0.5, 0.2254], ["N", 0.5, 0.8333, 0.2254], ["N", 0.5, 0.3333, 0.2254], ["N", 0.6667, 0.6667, 0.2254], ["N", 0.8333, 1.0, 0.2254], ["N", 0.6667, 0.1667, 0.2254], ["N", 0.8333, 0.5, 0.2254], ["N", 0.0, 0.8333, 0.2254], ["N", 1.0, 0.3333, 0.2254], ["H", 0.3333, 1.0, 0.2463], ["H", 0.1667, 0.1667, 0.2463], ["H", 0.3333, 0.5, 0.2463], ["H", 0.5, 0.8333, 0.2463], ["H", 0.6667, 0.6667, 0.2463], ["H", 0.6667, 0.1667, 0.2463], ["H", 0.8333, 0.5, 0.2463], ["H", 0.0, 0.8333, 0.2463], ["H", 1.0, 0.3333, 0.2463], ["N", 0.8626, 0.3934, 0.9099], ["O", 0.2227, 0.5082, 0.6808], ["O", 0.3166, 0.7404, 0.7211], ["O", 0.4537, 0.1584, 0.8499], ["O", 0.1618, 0.4522, 0.7679], ["N", 0.9712, 0.2877, 0.6533], ["Ti", 0.499, 0.9693, 0.6474], ["N", 0.8256, 0.2258, 0.9576], ["N", 0.5142, 0.0082, 0.957], ["O", 0.5021, 0.676, 0.6549], ["Si", 0.33, 0.371, 0.8255], ["O", 0.8684, 0.9049, 0.7206], ["O", 0.2426, 0.2198, 0.8098], ["N", 0.182, 0.8441, 0.6129], ["Si", 0.1925, 0.8672, 0.8368], ["Ti", 0.9287, 0.4315, 0.6673], ["Si", 0.6578, 0.0817, 0.7682], ["N", 0.7176, 0.5855, 0.696], ["Si", 0.6787, 0.5088, 0.9529], ["N", 0.0242, 0.5977, 0.6849], ["O", 0.7032, 0.3932, 0.967], ["O", 0.2073, 0.8358, 0.964], ["Si", 0.2836, 0.4113, 0.6926], ["O", 0.5828, 0.4438, 0.6499], ["N", 0.75, 0.9826, 0.7621], ["Si", 0.0703, 0.243, 0.8552], ["O", 0.3899, 0.6896, 0.7695], ["Si", 0.5035, 0.3165, 0.8636], ["N", 0.3037, 0.9983, 0.9203], ["O", 0.6543, 0.3592, 0.6099], ["O", 0.9717, 0.3433, 0.7295], ["O", 0.5361, 0.5065, 0.963], ["Si", 0.6941, 0.3555, 0.9054], ["O", 0.7995, 0.2893, 0.691], ["O", 0.1141, 0.2887, 0.611], ["O", 0.7902, 0.8152, 0.9215], ["O", 0.2429, 0.7441, 0.9182], ["Ti", 0.5198, 0.0702, 0.8266], ["O", 0.5174, 0.77, 0.9169], ["N", 0.3165, 0.6218, 0.9605], ["O", 0.9772, 0.9469, 0.9619], ["Si", 0.9342, 0.3892, 0.9427], ["Ti", 0.3343, 0.07, 0.886], ["O", 0.5522, 0.097, 0.7913], ["O", 0.1272, 0.0427, 0.6375], ["Si", 0.8103, 0.2387, 0.722], ["O", 0.1919, 0.5773, 0.8139], ["O", 0.4725, 0.5142, 0.6089], ["Si", 0.4849, 0.6512, 0.6228], ["O", 0.9112, 0.4325, 0.8219], ["Si", 0.8493, 0.2625, 0.8196], ["O", 0.0199, 0.7958, 0.9243], ["N", 0.0466, 0.5046, 0.6145], ["O", 0.069, 0.5074, 0.8665], ["N", 0.4901, 0.2658, 0.6878], ["Si", 0.2798, 0.5594, 0.789], ["Ti", 0.304, 0.1382, 0.6857], ["O", 0.6946, 0.2069, 0.7441], ["O", 0.1566, 0.0671, 0.711], ["O", 0.3556, 0.668, 0.6093], ["N", 0.4613, 0.5066, 0.695], ["Ti", 0.4305, 0.3563, 0.9289], ["Si", 0.9991, 0.9755, 0.6992], ["Si", 0.7409, 0.9294, 0.73], ["Si", 0.9008, 0.0962, 0.779], ["Si", 0.7911, 0.7926, 0.6233], ["Si", 0.4457, 0.1063, 0.9409], ["O", 0.2154, 0.358, 0.7226], ["O", 0.4933, 0.9541, 0.6116], ["Si", 0.2312, 0.4617, 0.9433], ["O", 0.1819, 0.3332, 0.9644], ["N", 0.3924, 0.2614, 0.8911], ["N", 0.8205, 0.1889, 0.7883], ["O", 0.9045, 0.9339, 0.6088], ["O", 0.514, 0.9505, 0.751], ["Si", 0.4491, 0.7901, 0.7419], ["N", 0.3095, 0.7781, 0.6579], ["O", 0.9834, 0.2524, 0.8297], ["N", 0.3715, 0.1519, 0.6112], ["N", 0.2476, 0.2741, 0.671], ["N", 0.3503, 0.0398, 0.6575], ["Si", 0.0984, 0.3342, 0.745], ["Si", 0.6804, 0.1148, 0.939], ["Si", 0.0105, 0.4056, 0.8939], ["O", 0.3401, 0.4504, 0.9221], ["O", 0.0087, 0.8458, 0.6855], ["O", 0.9675, 0.0299, 0.7997], ["Si", 0.9934, 0.3315, 0.6196], ["O", 0.3661, 0.4916, 0.8029], ["Ti", 0.884, 0.6689, 0.6776], ["O", 0.7809, 0.0802, 0.7116], ["O", 0.6454, 0.8393, 0.9626], ["N", 0.5948, 0.1854, 0.919], ["O", 0.7786, 0.7601, 0.656], ["Si", 0.1039, 0.0711, 0.8186], ["O", 0.0771, 0.7038, 0.8349], ["O", 0.6592, 0.9648, 0.6601], ["O", 0.8453, 0.221, 0.6061], ["O", 0.0685, 0.096, 0.85], ["O", 0.6639, 0.372, 0.8726], ["N", 0.789, 0.6491, 0.6098], ["Ti", 0.6034, 0.691, 0.6879], ["O", 0.8328, 0.5121, 0.6497], ["Ti", 0.503, 0.2313, 0.6425], ["N", 0.9517, 0.0594, 0.6752], ["Si", 0.0626, 0.5507, 0.8347], ["O", 0.9861, 0.515, 0.9643], ["Si", 0.6739, 0.8575, 0.9303], ["O", 0.2309, 0.3686, 0.8502], ["N", 0.5835, 0.7903, 0.72], ["Si", 0.7149, 0.5006, 0.6276], ["Ti", 0.8185, 0.1151, 0.6718], ["O", 0.3524, 0.9005, 0.8299], ["N", 0.3941, 0.2091, 0.9569], ["O", 0.1935, 0.9305, 0.8668], ["O", 0.8167, 0.6667, 0.9611], ["Si", 0.1782, 0.8342, 0.9318], ["Si", 0.9063, 0.8155, 0.9421], ["O", 0.9998, 0.2592, 0.8824], ["Ti", 0.2085, 0.698, 0.6264], ["N", 0.0883, 0.4308, 0.9248], ["Si", 0.2489, 0.0073, 0.6285], ["O", 0.1431, 0.9494, 0.8158], ["O", 0.7236, 0.0176, 0.9211], ["Ti", 0.0947, 0.1815, 0.6489], ["O", 0.64, 0.7853, 0.6107], ["N", 0.6352, 0.4583, 0.9202], ["O", 0.0309, 0.1794, 0.7573], ["O", 0.705, 0.1632, 0.837], ["Si", 0.5657, 0.4395, 0.6859], ["O", 0.477, 0.3995, 0.8391], ["Ti", 0.2235, 0.6697, 0.6891], ["Ti", 0.3943, 0.7817, 0.9404], ["O", 0.6188, 0.166, 0.6473]]}, "structure_after_r2scan": {"lattice_angstrom": [[9.567, 5.524, 0.0], [-9.567, 5.524, 0.0], [0.0, 0.0, 48.927]], "sites_fractional": [["Ga", 0.0027, 0.5011, 0.5749], ["Ga", 0.1648, 0.8372, 0.5739], ["Ga", 0.986, 0.9887, 0.5755], ["Ga", 0.1586, 0.3236, 0.574], ["Ga", 0.3315, 0.6619, 0.5702], ["Ga", 0.3386, 0.1667, 0.5753], ["Ga", 0.4952, 0.4985, 0.5726], ["Ga", 0.6625, 0.8298, 0.5715], ["Ga", 0.4939, 0.9937, 0.5751], ["Ga", 0.6639, 0.3313, 0.5733], ["Ga", 0.8276, 0.6601, 0.5733], ["Ga", 0.8286, 0.1691, 0.5715], ["N", 0.1663, 0.669, 0.5608], ["N", 0.3331, 0.9986, 0.5601], ["N", 0.161, 0.1567, 0.563], ["N", 0.324, 0.4908, 0.5599], ["N", 0.4982, 0.8311, 0.5598], ["N", 0.499, 0.3348, 0.5604], ["N", 0.663, 0.6643, 0.5592], ["N", 0.8278, 0.9995, 0.5606], ["N", 0.6568, 0.162, 0.5607], ["N", 0.834, 0.4965, 0.5609], ["N", 0.9941, 0.8291, 0.5608], ["N", 0.0005, 0.3345, 0.5594], ["Ga", 0.1657, 0.6671, 0.5205], ["Ga", 0.3338, 1.0, 0.5207], ["Ga", 0.1661, 0.1649, 0.5216], ["Ga", 0.3318, 0.4979, 0.52], ["Ga", 0.5004, 0.8344, 0.5199], ["Ga", 0.4996, 0.3332, 0.5205], ["Ga", 0.6664, 0.6661, 0.5199], ["Ga", 0.8334, 0.0002, 0.5203], ["Ga", 0.6644, 0.1658, 0.5205], ["Ga", 0.8339, 0.4996, 0.5207], ["Ga", 0.9995, 0.8331, 0.5208], ["Ga", 0.0011, 0.3346, 0.5201], ["N", 0.0, 0.5, 0.5073], ["N", 0.1667, 0.8333, 0.5073], ["N", 0.0, 0.0, 0.5073], ["N", 0.1667, 0.3333, 0.5073], ["N", 0.3333, 0.6667, 0.5073], ["N", 0.3333, 0.1667, 0.5073], ["N", 0.5, 0.5, 0.5073], ["N", 0.6667, 0.8333, 0.5073], ["N", 0.5, 0.0, 0.5073], ["N", 0.6667, 0.3333, 0.5073], ["N", 0.8333, 0.6667, 0.5073], ["N", 0.8333, 0.1667, 0.5073], ["Ga", 0.0, 0.5, 0.4673], ["Ga", 0.1667, 0.8333, 0.4673], ["Ga", 0.0, 0.0, 0.4673], ["Ga", 0.1667, 0.3333, 0.4673], ["Ga", 0.3333, 0.6667, 0.4673], ["Ga", 0.3333, 0.1667, 0.4673], ["Ga", 0.5, 0.5, 0.4673], ["Ga", 0.6667, 0.8333, 0.4673], ["Ga", 0.5, 0.0, 0.4673], ["Ga", 0.6667, 0.3333, 0.4673], ["Ga", 0.8333, 0.6667, 0.4673], ["Ga", 0.8333, 0.1667, 0.4673], ["N", 0.1667, 0.6667, 0.4542], ["N", 0.3333, 1.0, 0.4542], ["N", 0.1667, 0.1667, 0.4542], ["N", 0.3333, 0.5, 0.4542], ["N", 0.5, 0.8333, 0.4542], ["N", 0.5, 0.3333, 0.4542], ["N", 0.6667, 0.6667, 0.4542], ["N", 0.8333, 1.0, 0.4542], ["N", 0.6667, 0.1667, 0.4542], ["N", 0.8333, 0.5, 0.4542], ["N", 0.0, 0.8333, 0.4542], ["N", 1.0, 0.3333, 0.4542], ["Ga", 0.1667, 0.6667, 0.4142], ["Ga", 0.3333, 1.0, 0.4142], ["Ga", 0.1667, 0.1667, 0.4142], ["Ga", 0.3333, 0.5, 0.4142], ["Ga", 0.5, 0.8333, 0.4142], ["Ga", 0.5, 0.3333, 0.4142], ["Ga", 0.6667, 0.6667, 0.4142], ["Ga", 0.8333, 1.0, 0.4142], ["Ga", 0.6667, 0.1667, 0.4142], ["Ga", 0.8333, 0.5, 0.4142], ["Ga", 0.0, 0.8333, 0.4142], ["Ga", 1.0, 0.3333, 0.4142], ["N", 0.0, 0.5, 0.4011], ["N", 0.1667, 0.8333, 0.4011], ["N", 0.0, 0.0, 0.4011], ["N", 0.1667, 0.3333, 0.4011], ["N", 0.3333, 0.6667, 0.4011], ["N", 0.3333, 0.1667, 0.4011], ["N", 0.5, 0.5, 0.4011], ["N", 0.6667, 0.8333, 0.4011], ["N", 0.5, 0.0, 0.4011], ["N", 0.6667, 0.3333, 0.4011], ["N", 0.8333, 0.6667, 0.4011], ["N", 0.8333, 0.1667, 0.4011], ["Ga", 0.0, 0.5, 0.3611], ["Ga", 0.1667, 0.8333, 0.3611], ["Ga", 0.0, 0.0, 0.3611], ["Ga", 0.1667, 0.3333, 0.3611], ["Ga", 0.3333, 0.6667, 0.3611], ["Ga", 0.3333, 0.1667, 0.3611], ["Ga", 0.5, 0.5, 0.3611], ["Ga", 0.6667, 0.8333, 0.3611], ["Ga", 0.5, 0.0, 0.3611], ["Ga", 0.6667, 0.3333, 0.3611], ["Ga", 0.8333, 0.6667, 0.3611], ["Ga", 0.8333, 0.1667, 0.3611], ["N", 0.1667, 0.6667, 0.348], ["N", 0.3333, 1.0, 0.348], ["N", 0.1667, 0.1667, 0.348], ["N", 0.3333, 0.5, 0.348], ["N", 0.5, 0.8333, 0.348], ["N", 0.5, 0.3333, 0.348], ["N", 0.6667, 0.6667, 0.348], ["N", 0.8333, 1.0, 0.348], ["N", 0.6667, 0.1667, 0.348], ["N", 0.8333, 0.5, 0.348], ["N", 0.0, 0.8333, 0.348], ["N", 1.0, 0.3333, 0.348], ["H", 0.3333, 1.0, 0.3272], ["H", 0.1667, 0.1667, 0.3272], ["H", 0.3333, 0.5, 0.3272], ["H", 0.5, 0.8333, 0.3272], ["H", 0.6667, 0.6667, 0.3272], ["H", 0.6667, 0.1667, 0.3272], ["H", 0.8333, 0.5, 0.3272], ["H", 0.0, 0.8333, 0.3272], ["H", 1.0, 0.3333, 0.3272], ["Ga", 0.0019, 0.5058, 0.0015], ["Ga", 0.1737, 0.8367, 0.0004], ["Ga", 0.0009, 0.9991, 0.9986], ["Ga", 0.1701, 0.3339, 0.0016], ["Ga", 0.3323, 0.6614, 0.9995], ["Ga", 0.3431, 0.1763, 0.9953], ["Ga", 0.5036, 0.5031, 0.0008], ["Ga", 0.6683, 0.839, 0.9999], ["Ga", 0.5022, 0.0026, 0.9977], ["Ga", 0.6714, 0.3395, 0.0028], ["Ga", 0.8375, 0.6694, 0.0029], ["Ga", 0.8374, 0.1797, 0.9966], ["N", 0.1713, 0.67, 0.0136], ["N", 0.3391, 0.0081, 0.0116], ["N", 0.1703, 0.1638, 0.0114], ["N", 0.3384, 0.5012, 0.0141], ["N", 0.4985, 0.8346, 0.0122], ["N", 0.5011, 0.3364, 0.0137], ["N", 0.6709, 0.6731, 0.0132], ["N", 0.8374, 0.0089, 0.0112], ["N", 0.6676, 0.1682, 0.0125], ["N", 0.8382, 0.5066, 0.0157], ["N", 0.0051, 0.8354, 0.013], ["N", 0.0031, 0.337, 0.0131], ["Ga", 0.1675, 0.6672, 0.0531], ["Ga", 0.3354, 0.0027, 0.0519], ["Ga", 0.1681, 0.1655, 0.0519], ["Ga", 0.3342, 0.5006, 0.0534], ["Ga", 0.4992, 0.8337, 0.0523], ["Ga", 0.4988, 0.3328, 0.053], ["Ga", 0.6666, 0.6675, 0.0532], ["Ga", 0.8344, 0.0023, 0.0518], ["Ga", 0.6667, 0.1657, 0.0525], ["Ga", 0.8342, 0.5009, 0.0544], ["Ga", 0.0014, 0.834, 0.0531], ["Ga", 0.9996, 0.333, 0.0528], ["N", 0.0, 0.5, 0.0662], ["N", 0.1667, 0.8333, 0.0662], ["N", 0.0, 0.0, 0.0662], ["N", 0.1667, 0.3333, 0.0662], ["N", 0.3333, 0.6667, 0.0662], ["N", 0.3333, 0.1667, 0.0662], ["N", 0.5, 0.5, 0.0662], ["N", 0.6667, 0.8333, 0.0662], ["N", 0.5, 0.0, 0.0662], ["N", 0.6667, 0.3333, 0.0662], ["N", 0.8333, 0.6667, 0.0662], ["N", 0.8333, 0.1667, 0.0662], ["Ga", 0.0, 0.5, 0.1062], ["Ga", 0.1667, 0.8333, 0.1062], ["Ga", 0.0, 0.0, 0.1062], ["Ga", 0.1667, 0.3333, 0.1062], ["Ga", 0.3333, 0.6667, 0.1062], ["Ga", 0.3333, 0.1667, 0.1062], ["Ga", 0.5, 0.5, 0.1062], ["Ga", 0.6667, 0.8333, 0.1062], ["Ga", 0.5, 0.0, 0.1062], ["Ga", 0.6667, 0.3333, 0.1062], ["Ga", 0.8333, 0.6667, 0.1062], ["Ga", 0.8333, 0.1667, 0.1062], ["N", 0.1667, 0.6667, 0.1192], ["N", 0.3333, 1.0, 0.1192], ["N", 0.1667, 0.1667, 0.1192], ["N", 0.3333, 0.5, 0.1192], ["N", 0.5, 0.8333, 0.1192], ["N", 0.5, 0.3333, 0.1192], ["N", 0.6667, 0.6667, 0.1192], ["N", 0.8333, 1.0, 0.1192], ["N", 0.6667, 0.1667, 0.1192], ["N", 0.8333, 0.5, 0.1192], ["N", 0.0, 0.8333, 0.1192], ["N", 1.0, 0.3333, 0.1192], ["Ga", 0.1667, 0.6667, 0.1592], ["Ga", 0.3333, 1.0, 0.1592], ["Ga", 0.1667, 0.1667, 0.1592], ["Ga", 0.3333, 0.5, 0.1592], ["Ga", 0.5, 0.8333, 0.1592], ["Ga", 0.5, 0.3333, 0.1592], ["Ga", 0.6667, 0.6667, 0.1592], ["Ga", 0.8333, 1.0, 0.1592], ["Ga", 0.6667, 0.1667, 0.1592], ["Ga", 0.8333, 0.5, 0.1592], ["Ga", 0.0, 0.8333, 0.1592], ["Ga", 1.0, 0.3333, 0.1592], ["N", 0.0, 0.5, 0.1723], ["N", 0.1667, 0.8333, 0.1723], ["N", 0.0, 0.0, 0.1723], ["N", 0.1667, 0.3333, 0.1723], ["N", 0.3333, 0.6667, 0.1723], ["N", 0.3333, 0.1667, 0.1723], ["N", 0.5, 0.5, 0.1723], ["N", 0.6667, 0.8333, 0.1723], ["N", 0.5, 0.0, 0.1723], ["N", 0.6667, 0.3333, 0.1723], ["N", 0.8333, 0.6667, 0.1723], ["N", 0.8333, 0.1667, 0.1723], ["Ga", 0.0, 0.5, 0.2123], ["Ga", 0.1667, 0.8333, 0.2123], ["Ga", 0.0, 0.0, 0.2123], ["Ga", 0.1667, 0.3333, 0.2123], ["Ga", 0.3333, 0.6667, 0.2123], ["Ga", 0.3333, 0.1667, 0.2123], ["Ga", 0.5, 0.5, 0.2123], ["Ga", 0.6667, 0.8333, 0.2123], ["Ga", 0.5, 0.0, 0.2123], ["Ga", 0.6667, 0.3333, 0.2123], ["Ga", 0.8333, 0.6667, 0.2123], ["Ga", 0.8333, 0.1667, 0.2123], ["N", 0.1667, 0.6667, 0.2254], ["N", 0.3333, 1.0, 0.2254], ["N", 0.1667, 0.1667, 0.2254], ["N", 0.3333, 0.5, 0.2254], ["N", 0.5, 0.8333, 0.2254], ["N", 0.5, 0.3333, 0.2254], ["N", 0.6667, 0.6667, 0.2254], ["N", 0.8333, 1.0, 0.2254], ["N", 0.6667, 0.1667, 0.2254], ["N", 0.8333, 0.5, 0.2254], ["N", 0.0, 0.8333, 0.2254], ["N", 1.0, 0.3333, 0.2254], ["H", 0.3333, 1.0, 0.2463], ["H", 0.1667, 0.1667, 0.2463], ["H", 0.3333, 0.5, 0.2463], ["H", 0.5, 0.8333, 0.2463], ["H", 0.6667, 0.6667, 0.2463], ["H", 0.6667, 0.1667, 0.2463], ["H", 0.8333, 0.5, 0.2463], ["H", 0.0, 0.8333, 0.2463], ["H", 1.0, 0.3333, 0.2463], ["N", 0.8632, 0.3872, 0.9102], ["O", 0.1923, 0.4978, 0.6851], ["O", 0.312, 0.7399, 0.722], ["O", 0.424, 0.1376, 0.8524], ["O", 0.1524, 0.4338, 0.77], ["N", 0.9553, 0.2843, 0.6547], ["Ti", 0.4876, 0.9596, 0.6487], ["N", 0.8249, 0.2256, 0.9588], ["N", 0.5085, 0.0052, 0.9568], ["O", 0.4868, 0.6749, 0.6549], ["Si", 0.3296, 0.362, 0.8258], ["O", 0.8597, 0.8946, 0.72], ["O", 0.2404, 0.2089, 0.8108], ["N", 0.1784, 0.8456, 0.6128], ["Si", 0.1873, 0.8456, 0.8385], ["Ti", 0.9207, 0.4228, 0.6731], ["Si", 0.6523, 0.0636, 0.7721], ["N", 0.6982, 0.5752, 0.6966], ["Si", 0.6807, 0.51, 0.9525], ["N", 0.0048, 0.5891, 0.6917], ["O", 0.7046, 0.3969, 0.9677], ["O", 0.2056, 0.8426, 0.9635], ["Si", 0.2666, 0.4077, 0.6941], ["O", 0.5818, 0.4401, 0.6497], ["N", 0.748, 0.9666, 0.7638], ["Si", 0.0754, 0.2345, 0.8583], ["O", 0.3796, 0.6735, 0.7696], ["Si", 0.4936, 0.3003, 0.8649], ["N", 0.2957, 0.0052, 0.9189], ["O", 0.6618, 0.3569, 0.6112], ["O", 0.9635, 0.324, 0.7318], ["O", 0.5391, 0.5092, 0.963], ["Si", 0.6936, 0.3509, 0.9055], ["O", 0.7858, 0.2804, 0.6951], ["O", 0.1033, 0.2873, 0.6124], ["O", 0.7918, 0.8185, 0.9216], ["O", 0.2469, 0.75, 0.9185], ["Ti", 0.506, 0.0551, 0.8304], ["O", 0.5202, 0.7719, 0.9173], ["N", 0.3202, 0.628, 0.9611], ["O", 0.978, 0.948, 0.9621], ["Si", 0.9337, 0.3885, 0.9435], ["Ti", 0.2651, 0.0664, 0.8864], ["O", 0.5451, 0.0783, 0.7952], ["O", 0.1426, 0.0467, 0.645], ["Si", 0.8005, 0.2237, 0.7255], ["O", 0.1899, 0.5623, 0.8152], ["O", 0.472, 0.5164, 0.6094], ["Si", 0.4827, 0.6534, 0.6228], ["O", 0.9088, 0.4077, 0.8245], ["Si", 0.8375, 0.2364, 0.824], ["O", 0.0195, 0.7983, 0.9239], ["N", 0.043, 0.5055, 0.6142], ["O", 0.0716, 0.4958, 0.8675], ["N", 0.4656, 0.2587, 0.6845], ["Si", 0.2748, 0.545, 0.7898], ["Ti", 0.2769, 0.1295, 0.6808], ["O", 0.6912, 0.1933, 0.7488], ["O", 0.1438, 0.0604, 0.7083], ["O", 0.3542, 0.6705, 0.6091], ["N", 0.4446, 0.5027, 0.694], ["Ti", 0.4316, 0.3608, 0.9291], ["Si", 0.9838, 0.9666, 0.6974], ["Si", 0.7335, 0.917, 0.7313], ["Si", 0.8962, 0.0764, 0.782], ["Si", 0.7903, 0.7914, 0.6249], ["Si", 0.4431, 0.1074, 0.9394], ["O", 0.2096, 0.3466, 0.7244], ["O", 0.4903, 0.9535, 0.6126], ["Si", 0.2361, 0.4677, 0.9441], ["O", 0.1919, 0.3398, 0.9651], ["N", 0.3883, 0.2616, 0.8928], ["N", 0.8104, 0.1602, 0.7931], ["O", 0.9129, 0.9353, 0.6117], ["O", 0.5103, 0.9363, 0.7542], ["Si", 0.4426, 0.7792, 0.7431], ["N", 0.2832, 0.7595, 0.6584], ["O", 0.9615, 0.213, 0.8358], ["N", 0.3688, 0.1542, 0.6125], ["N", 0.2238, 0.2747, 0.6713], ["N", 0.3554, 0.0298, 0.6572], ["Si", 0.0915, 0.3165, 0.7471], ["Si", 0.6799, 0.1162, 0.9397], ["Si", 0.0147, 0.4008, 0.8956], ["O", 0.3442, 0.4583, 0.9226], ["O", 0.9961, 0.838, 0.684], ["O", 0.9668, 0.0163, 0.8036], ["Si", 0.9824, 0.3324, 0.6209], ["O", 0.3664, 0.4815, 0.803], ["Ti", 0.8722, 0.6563, 0.6809], ["O", 0.7684, 0.0678, 0.7133], ["O", 0.6496, 0.8441, 0.963], ["N", 0.5981, 0.1875, 0.9206], ["O", 0.762, 0.754, 0.6572], ["Si", 0.1087, 0.0602, 0.8209], ["O", 0.0681, 0.684, 0.8346], ["O", 0.6379, 0.9463, 0.6653], ["O", 0.8375, 0.2186, 0.6069], ["O", 0.0937, 0.0933, 0.8544], ["O", 0.6543, 0.3541, 0.8729], ["N", 0.7929, 0.6491, 0.6116], ["Ti", 0.5913, 0.6894, 0.6874], ["O", 0.8319, 0.5065, 0.6527], ["Ti", 0.5091, 0.2271, 0.6432], ["N", 0.9336, 0.054, 0.6747], ["Si", 0.0596, 0.5337, 0.8356], ["O", 0.9848, 0.515, 0.965], ["Si", 0.6761, 0.8611, 0.9305], ["O", 0.2277, 0.3634, 0.8496], ["N", 0.575, 0.7795, 0.7214], ["Si", 0.72, 0.4987, 0.629], ["Ti", 0.7954, 0.1064, 0.6731], ["O", 0.3477, 0.8799, 0.8327], ["N", 0.3947, 0.2115, 0.9565], ["O", 0.1804, 0.8967, 0.8689], ["O", 0.8181, 0.6692, 0.9611], ["Si", 0.1792, 0.8387, 0.9311], ["Si", 0.9067, 0.8171, 0.9422], ["O", 0.0189, 0.2562, 0.8868], ["Ti", 0.2014, 0.6942, 0.6254], ["N", 0.0908, 0.4352, 0.9266], ["Si", 0.251, 0.0049, 0.6292], ["O", 0.1465, 0.9384, 0.8182], ["O", 0.7258, 0.0212, 0.9217], ["Ti", 0.0775, 0.1766, 0.649], ["O", 0.6416, 0.7867, 0.6114], ["N", 0.6385, 0.458, 0.9201], ["O", 0.0265, 0.1635, 0.7603], ["O", 0.6908, 0.1483, 0.8414], ["Si", 0.5471, 0.4341, 0.6847], ["O", 0.473, 0.3865, 0.84], ["Ti", 0.2066, 0.6668, 0.6916], ["Ti", 0.3975, 0.7865, 0.9402], ["O", 0.6228, 0.1572, 0.6502]]}, "definitions": "The barrier for holes is the channel's valence edge less the insulator's, and that for electrons is the insulator's conduction edge less the channel's. By our own rule, the glass's valence edge passes over one filled level for every 20 anions, which in oxides usually puts it 0.2 to 0.7 eV under the highest, and with nitrogen can put it further. Its conduction edge passes over up to as many empty levels that are spread over fewer than ten atoms.", "run_times": ["r²SCAN and HSE06 on the channel's crystal (4 atoms): 11 s on 16 vCPUs (Intel Xeon).", "melt, quench and vibrations of the glass with PET-MAD, 6 runs (118 atoms): 959 to 1,704 s each on 4 vCPUs (Intel Xeon).", "r²SCAN relaxation of the glass in the DFT code, 6 runs (118 atoms): 251 to 644 s each on 16 vCPUs (Intel Xeon).", "levels of the glass in the DFT code, once with HSE06 and twice with dielectric-dependent PBE0, 6 runs (118 atoms): 392 to 620 s each on 16 vCPUs (Intel Xeon).", "melt and quench of the insulator on the channel with PET-MAD, 10 runs (302 atoms): 765 to 1,683 s each on 16 vCPUs (AMD EPYC, Intel Xeon).", "r²SCAN relaxation of the stack in the DFT code, 10 runs (392 atoms): 387 to 962 s each on 16 vCPUs (Intel Xeon)."]}